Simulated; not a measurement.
{"formula": "BaTaSbS6", "space_group": "P312", "property": "electric field gradients and quadrupole couplings", "method": {"name": "r²SCAN+rVV10", "program": "dft", "known_error": "In our tests on 74 crystals, 83 quadrupole couplings of various elements lay typically 10% from the measured ones, and within 25% four times in five, though small ones can be far off."}, "notes": ["The gradients are for atoms at rest. Vzz is the tensor's principal value of largest size. A coupling is the size of eQVzz/h, for the isotope's tabulated quadrupole moment Q (Stone, IAEA, INDC(NDS)-0833, 2021).", "Spin–orbit coupling is left out, which can move the gradients at and beside Ta and Sb. In our tests it moved some heavy elements' by next to nothing, and Bi's in Bi₂Se₃ by over half."], "caution": "The crystal's structure or ground state is in some doubt; see the notes after the results.", "values": {"sites": {"Ba": {"Vzz_1e21_V_per_m2": -3.01, "asymmetry": 0.0, "isotope": "137Ba", "quadrupole_coupling_size_MHz": 17.2, "highest_NQR_line_MHz": 8.59}, "Ta": {"Vzz_1e21_V_per_m2": -4.89, "asymmetry": 0.0, "isotope": "181Ta", "quadrupole_coupling_size_MHz": 375, "highest_NQR_line_MHz": 80.4}, "Sb": {"Vzz_1e21_V_per_m2": -1.6, "asymmetry": 0.0, "Vzz_axis": "along c", "isotope": "121Sb", "quadrupole_coupling_size_MHz": 21.0, "highest_NQR_line_MHz": 6.29}, "S": {"Vzz_1e21_V_per_m2": 10.3, "asymmetry": 0.32, "isotope": "33S", "quadrupole_coupling_size_MHz": 17.3, "highest_NQR_line_MHz": 8.78}}}, "structure": {"cell": {"a": 6.476, "c": 6.702}, "sites": [["Ba", "1a", 0, 0, 0], ["Ta", "1d", "1/3", "2/3", 0.5], ["Sb", "1f", "2/3", "1/3", 0.5], ["S", "6l", 0.0081, 0.3941, 0.7165]], "relaxed_in": "r²SCAN+rVV10", "starting_structure": "a calculated one from the Alexandria database"}, "ground_state": {"method": "r²SCAN+rVV10", "program": "dft", "energy_above_hull_meV_per_atom": 97, "magnetic_order": "none"}, "notes_on_the_results": {"notes": ["By Löwdin's projections, Sb's p orbital along the axis of Vzz holds 0.81 electrons, and the two across it 0.80 each on average. These counts move charge from anions to cations, so they compare only between sites with like neighbours, and to about 0.03 electron. In our tests an imbalance of under 0.2 electron followed the gradient poorly.", "The remaining notes are on the crystal's structure and ground state.", "In r²SCAN+rVV10, a gap as narrow as this crystal's is often half the real one, or less."]}, "run_times": {"this_property": ["r²SCAN+rVV10 single point with electric field gradients (9 atoms, 192 k-points): 23 s on 4 vCPUs (AMD EPYC).", "r²SCAN+rVV10 single point (9 atoms, 192 k-points): 24 s on 4 vCPUs (AMD EPYC).", "Together these used 3.1 vCPU-minutes."]}}